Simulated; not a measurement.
{"formula": "La3MnCo8", "space_group": "R3m", "property": "altermagnetism and spin splitting", "method": {"name": "r²SCAN", "program": "dft", "known_error": "Its classing of a given order agreed with a second analysis for all 137 antiferromagnets in our tests, so it is as sure as the calculated order and structure."}, "notes": ["The remaining notes are on the crystal's structure and ground state.", "r²SCAN puts the magnetic metals Cr, Fe and Co too low in energy beside many of their compounds, so one that has been made can seem unstable, most of all where that element is among its competing phases.", "r²SCAN can give a metal moments that are too large, or that the real one lacks, and can choose the wrong order."], "values": {"is_altermagnet": false, "largest_spin_moment_within_a_sphere_μB": 4.04}, "structure": {"cell": {"a": 4.957, "c": 26.856}, "sites": [["La", "3a", 0, 0, 0], ["La", "3a", 0, 0, 0.1245], ["La", "3a", 0, 0, 0.5076], ["Mn", "3a", 0, 0, 0.6218], ["Co", "3a", 0, 0, 0.3105], ["Co", "3a", 0, 0, 0.8146], ["Co", "9b", 0.1647, 0.8353, 0.9022], ["Co", "9b", 0.1661, 0.8339, 0.3944]], "relaxed_in": "r²SCAN", "starting_structure": "a guess, made by putting other elements into a known structure and scaling its cell"}, "ground_state": {"method": "r²SCAN", "program": "dft", "energy_above_hull_meV_per_atom": 147, "magnetic_order": "antiferromagnetic"}, "notes_on_the_results": {"notes": ["In the calculated order, spins are parallel out to 2.67 Å, and opposed in all of the Co2–Co4 pairs at 2.74 Å and in none of the Co2–Co3 pairs at 2.75 Å. An element's sites are numbered as they come in the structure. The real crystal's pattern can be another.", "It isn't an altermagnet, since a translation takes one spin's atoms to the other's, which makes the two spins' bands the same at every k-point. None of the orders that were searched is one."]}}